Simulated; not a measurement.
{"property": "capture of carriers at a defect's level", "host": "monoclinic HfO₂", "formula": "HfO2", "space_group": "P2_1/c", "defect": "Si on a site of Hf next to an interstitial Li", "symbol": "Si_Hf–Li_i", "level": "(+1/0)", "method": "Every value is calculated by DFT, and not measured, in our plane-wave PAW DFT code. Each is under its method's name: the screened hybrid HSE06; DD-r²SCAN, which is r²SCAN with a share of 1/ε∞ = 0.22 of unscreened exact exchange; the middle-range hybrid HISS; or plain r²SCAN, whose gap is too narrow. The cell has 144 sites, on r²SCAN's lattice, with one mean-value k-point and smooth cutoffs centred on 510 eV (HSE06 and HISS) and 540 eV (DD-r²SCAN and r²SCAN). Each charge's start came from a search of many sites, shapes and spins in r²SCAN and HSE06, on an earlier build. HSE06 relaxed those starts. To find two states that a downhill path joins, one charge's structure is then given the other charge and relaxed. Each method relaxed both states at those spins, and followed each along the line through the minima, with closed shells kept unpolarised. Lower electronic states were searched for at both minima's structures, and not at the other points. The points take a looser SCF tolerance than the default, which moved a test's energy by under 0.2 meV. Where the carrier leaves its orbital on the defect, the difference of the two curves is extended as a straight line. Levels have Kumagai and Oba's correction (Phys. Rev. B 89, 195205), and count from that method's own band edges. The ions beyond the cell are added, as a second vibration that a point charge displaces, to the relaxation energies, Huang–Rhys factors, light, barriers and cross-sections. Cross-sections follow Alkauskas, Yan and Van de Walle (Phys. Rev. B 90, 075202), on each method's anharmonic curves. All take HSE06's electron–phonon coupling with the bands within 26 meV of the edge, uncorrected for the cell's charge, and a point charge's Sommerfeld factor at HSE06's harmonic mean mass. That analysis is by our own code. There is no spin–orbit coupling, dispersion term, vibrational entropy or narrowing of the gap by vibrations.", "lab_check": {"result": "This kind missed most of the marks that were set before it was compared with measurements. Only its levels passed. The figures are HSE06's, mostly for Si, Ge and GaN, and no gate oxide or silicon nitride was checked.", "levels": "Passed in HSE06 and DD-r²SCAN, and missed in the other two. 55 of 57 were found, and missed by 0.13 eV on average (10% of the gap), and by up to 0.67. DD-r²SCAN's missed by 0.13, HISS's by 0.18 and r²SCAN's by 0.28. Differences within a host missed by 0.14 eV, which is 90% of their mean size, though those over 0.2 eV had the right sign in 93% of pairs. The only three in oxides (Ga₂O₃ and ZnO) were all about 0.4 eV too shallow (34 to 71% of their depth). HSE06's gaps of GaN and AlN are 8% too narrow, and the other hybrids' 5 to 16% too wide. Oxides' gaps may be further off.", "relaxation_energies": "Missed. 20 were too large by 0.17 eV on average (53% of the measured mean), as an offset and not a factor, and the other hybrids' were larger still. In GaN about 0.07 eV of that comes from how the measured ones are defined. Changes within a host were good to 28%, and those over 0.1 eV had the right sign in 96% of pairs. Ten phonon energies were 37% too low, largely as they leave out the ions beyond the cell.", "light": "Missed. All 16 energies were too low, by 0.45 eV on average (17%; DD-r²SCAN's missed by 12% and HISS's by 11%) and by up to 1.3 in ZnO, though changes over 0.2 eV within a host all had the right sign. Ten widths in GaN were within 11% on average, but their order was unreliable.", "cross_sections": "Missed badly. 30 of 44 got a value. The 16 that release under three times their relaxation energy were off by a median factor of 10, and by up to 10⁵. The other 14 were off by a median factor of about 6,000, and by up to 10¹⁰ or more, nearly all too low, as were all 7 at attractive centres.", "barriers": "Missed. The cross-sections' own had a value for only 11, which missed by 0.02 eV on average, or as much as their size. Of the 16 classical barriers on the curves, 8 were under 0.1 eV, and the rest were 0.12 to 2.3 eV. So a high barrier or a small cross-section here doesn't show that the real capture is slow."}, "known_error": "A random sample, of 69 levels of 25 defects, was repeated in HSE06 in a cell about twice as large, at one k-point. In gaps over 2 eV the levels moved by 0.3% of the gap on average, the relaxation energies by 1.5% of their mean and the barriers by 5% of theirs. In narrower gaps those were 1.3%, 7% and 27%, the last mostly in a few cases. Cross-sections typically moved under twofold, but at worst by over 10⁵ (in Ge). By the later, fuller set of those repeats, about one in nine distances between the minima, and one in seven Huang–Rhys factors, moved by 10% or more. Searching 26 crossings in all coordinates changed their barriers by about 20% of their mean, and lowered 5 by over 0.1 eV. In a small cell, VASP's HSE06 repeated 172 sums of the two relaxation energies to 0.3% of their mean in the wider gaps, and to 0.5% in the narrower. In one more it ended in another electronic state, and was 55% higher. A barrier that rests on an extended curve is rough. Searching 61 defects again, with three times the random moves, found a lower state at 7 of their 183 stable charges (4%).", "definitions": "Q is the mass-weighted distance along the straight line from the higher charge's minimum (x = 0) to the lower's (x = 1). A charge's relaxation energy is its energy at the other's structure above its own minimum. Its phonon energy is from the cell's curvature along Q about that minimum, and its Huang–Rhys factor counts the phonons in its relaxation. A barrier on the curves is the least classical energy at which the two states meet, with the carrier at its band's edge. Tunnelling or a crossing off the line can make a real activation energy far lower, and a repulsive centre's field adds to it. Marcus's is (released − λ)²/4λ, for the mean relaxation energy λ, where the two are within twofold. A capture is inverted if it releases more than the final charge's relaxation energy. Light's energies are vertical ones, between the level and that band's edge. They're given where they lie in the gap and both charges keep the carrier on the defect, and don't show that it glows. A width is at half height, for a Gaussian. It takes one vibration along the line for all those in the cell, and so is narrower than they would give wherever soft and stiff ones both take part. A cross-section is for direct capture by many phonons alone, into one final structure, and is the coefficient over √(3kT/m), with the density-of-states mass. It leaves out capture through excited or hydrogen-like states, other vibrations, Auger capture and light, so a real one can be far larger. The carrier is taken to be in its band, though many oxides trap holes by themselves. A host's atom between the sites, with an empty site beside it, has sometimes just swung aside by about 1 Å, with its bonds whole. A small v is a vacancy.", "notes_with_values_in_HSE06_unless_they_name_another_method": ["In this host HSE06 traps a hole with no defect, about 0.11 eV from its band's edge. So a defect binds one only by as much as its level is deeper than that.", "Some of these results are doubtful; see the notes after them."], "band_gap_eV": {"HSE06": 5.72, "DD-r²SCAN": 6.58, "HISS": 6.58, "r²SCAN": 4.59}, "level_above_valence_band_eV": {"HSE06": 5.22, "DD-r²SCAN": 5.72, "HISS": 5.97, "r²SCAN": 4.37}, "distance_between_the_minima_u½Å": {"HSE06": 2.47, "DD-r²SCAN": 2.61, "HISS": 2.61, "r²SCAN": 2.28}, "longest_move_of_an_atom_Å": {"HSE06": 0.13, "DD-r²SCAN": 0.14, "HISS": 0.14, "r²SCAN": 0.12}, "part_of_each_relaxation_energy_from_ions_beyond_the_cell_eV": 0.28, "states": [{"charge": 1, "net_spin_μB": 0, "structure_in_HSE06": "One Si lies 0.64 Å from a 7-fold site of Hf, with 5 O at 1.66 to 1.83 Å and 1 Li at 2.42 Å. One Li lies between the sites, with 5 O at 1.89 to 2.08 Å, 1 Si at 2.42 Å and 1 Hf at 2.78 Å. Those two atoms are 2.43 Å apart.", "relaxation_energy_eV": {"HSE06": 1.02, "DD-r²SCAN": 1.12, "HISS": 1.15, "r²SCAN": 0.88}, "phonon_energy_meV": {"HSE06": 32, "DD-r²SCAN": 32, "HISS": 33, "r²SCAN": 31}, "Huang_Rhys_factor": {"HSE06": 27.0, "DD-r²SCAN": 29.0, "HISS": 30.0, "r²SCAN": 23.0}}, {"charge": 0, "net_spin_μB": 1, "structure_in_HSE06": "One Si lies 0.64 Å from a 7-fold site of Hf, with 5 O at 1.66 to 1.81 Å and 1 Li at 2.42 Å. One Li lies between the sites, with 5 O at 1.89 to 2.07 Å, 1 Si at 2.42 Å and 2 Hf at 2.78 to 2.84 Å. Those two atoms are 2.42 Å apart.", "relaxation_is_a_rough_one_from_an_extended_curve_in": "HSE06, DD-r²SCAN, HISS and r²SCAN", "relaxation_energy_eV": {"HSE06": 0.81, "DD-r²SCAN": 0.83, "HISS": 0.85, "r²SCAN": 0.62}, "phonon_energy_meV": {"HSE06": 27, "DD-r²SCAN": 29, "HISS": 29, "r²SCAN": 25}, "Huang_Rhys_factor": {"HSE06": 23.0, "DD-r²SCAN": 22.0, "HISS": 23.0, "r²SCAN": 17.0}}], "electron_capture": {"reaction": "Si_Hf–Li_i(+1) + e⁻ → Si_Hf–Li_i(0)", "centre": "attractive", "energy_released_eV": {"HSE06": 0.5, "DD-r²SCAN": 0.86, "HISS": 0.61, "r²SCAN": 0.21}, "barrier_rests_on_an_extended_curve_in": "HSE06, DD-r²SCAN, HISS and r²SCAN", "barrier_on_the_curves_eV": {"HSE06": 0.03, "DD-r²SCAN": 0.0, "HISS": 0.02, "r²SCAN": 0.07}, "Marcus's_barrier_eV": {"HSE06": 0.05, "DD-r²SCAN": 0.0, "HISS": 0.04, "r²SCAN": 0.1}, "absorbed_light_that_frees_the_carrier_eV": {"HSE06": 1.51, "DD-r²SCAN": 1.98, "HISS": 1.76, "r²SCAN": 1.09}, "doubts_on_the_cross_section": "A value over 2.7e-14 cm² passes what s-wave scattering allows at 300 K, so it only shows that the capture is very fast.", "direct_multiphonon_cross_section_at_300_K_cm²": {"HSE06": 3.2e-13, "DD-r²SCAN": 1.3e-12, "HISS": 6e-13, "r²SCAN": 6.8e-14}, "its_range_among_the_hybrids_in_decades": 0.6, "in_HSE06": {"coupling_eV_per_u½Å": 0.075, "coupling_taken_at": "Si_Hf–Li_i(0)", "Sommerfeld_factor_at_300_K": 10.0, "coefficient_at_300_K_cm³_per_s": 3e-06, "cross_section_cm²": {"150 K": 5.7e-13, "450 K": 2.2e-13}, "its_activation_energy_near_300_K_eV": -0.02}}, "hole_capture": {"reaction": "Si_Hf–Li_i(0) + h⁺ → Si_Hf–Li_i(+1)", "centre": "neutral", "energy_released_eV": {"HSE06": 5.22, "DD-r²SCAN": 5.72, "HISS": 5.97, "r²SCAN": 4.37}, "barrier_on_the_curves_eV": {"HSE06": "over 2.5", "DD-r²SCAN": "over 2.5", "HISS": "over 2.5", "r²SCAN": "over 2.5"}, "Marcus's_barrier_eV": {"HSE06": "over 2.5", "DD-r²SCAN": "over 2.5", "HISS": "over 2.5", "r²SCAN": "over 2.5"}, "emitted_light_eV": {"HSE06": 4.21, "DD-r²SCAN": 4.6, "HISS": 4.82, "r²SCAN": 3.49}, "its_width_at_0_K_eV": {"HSE06": 0.53, "DD-r²SCAN": 0.54, "HISS": 0.55, "r²SCAN": 0.51}, "doubts_on_the_cross_section": "In HSE06 the capture releases over three times its relaxation energy, where one vibration gives far too little, and other routes usually take over. The coupling along the line is very weak, as it is where symmetry forbids it, so other vibrations, or a band just past the edge, may carry the capture.", "direct_multiphonon_cross_section_at_300_K_cm²": {"HSE06": "under 1e-24", "DD-r²SCAN": "under 1e-24", "HISS": "under 1e-24", "r²SCAN": "under 1e-24"}, "in_HSE06": {"coupling_eV_per_u½Å": 0.002, "coupling_taken_at": "Si_Hf–Li_i(0)", "Sommerfeld_factor_at_300_K": 1.0}}, "agreement_between_methods": {"the_level_lies": {"in the gap's upper half": "HSE06, DD-r²SCAN, HISS and r²SCAN"}, "the_lower_barrier_on_the_curves_is": {"the electron's": "HSE06, DD-r²SCAN, HISS and r²SCAN"}, "the_electron's_capture_is": {"not inverted": "HSE06, HISS and r²SCAN", "inverted": "DD-r²SCAN"}, "the_hole's_capture_is": {"inverted": "HSE06, DD-r²SCAN, HISS and r²SCAN"}, "range_of_λ_among_the_hybrids_as_percent_of_its_mean": 9}, "atoms_in_HSE06": {"orbital_that_takes_the_carrier": "By Löwdin's projections at x = 0.5 and one k-point, which can make like atoms differ, it has 30% on Hf1 (mostly d), 20% on Hf3 (mostly d), 10% on Hf2 (mostly d) and 5% on Si1 (mostly s), and 12% on the half of the atoms that is furthest from the defect.", "bonds_and_near_distances_that_change_most_Å_from_+1_to_0": ["Hf1–Hf3 3.43 → 3.26", "Hf1–O11 2.039 → 2.120", "Hf1–O9 2.128 → 2.206", "O5–Si1 1.834 → 1.777", "Hf4–O10 2.191 → 2.134", "Hf3–O12 2.032 → 2.084", "O14–Hf3 2.125 → 2.173"], "columns": "atom | place at x = 0, in Å from the defect's middle | move to x = 1, in Å | moments at x = 0 and 1, in μB | Bader charges likewise", "nearest_atoms": ["Si1 | -0.43 0.26 1.10 | 0.04 0.04 -0.02 | 0.00 0.03 | 3.26 3.24", "Li1 | 0.43 -0.26 -1.10 | 0.01 -0.01 -0.01 | 0.00 0.00 | 0.88 0.88", "O1 | 0.18 0.83 2.54 | 0.04 0.04 -0.02 | 0.00 0.00 | -1.52 -1.52", "O2 | 0.94 -0.81 0.83 | 0.07 0.03 -0.03 | 0.00 0.01 | -1.53 -1.52", "O3 | 0.31 1.41 -0.05 | 0.02 0.02 -0.02 | 0.00 0.00 | -1.55 -1.56", "O4 | -1.91 1.24 1.39 | 0.02 0.04 0.01 | 0.00 0.00 | -1.52 -1.51", "O5 | -1.47 -1.15 1.65 | 0.08 0.06 -0.08 | 0.00 0.04 | -1.50 -1.56", "O6 | 1.49 -1.67 -1.78 | 0.01 -0.01 -0.01 | 0.00 0.00 | -1.41 -1.41", "O7 | -1.25 -1.25 -1.04 | 0.00 -0.02 -0.02 | 0.00 0.00 | -1.42 -1.42", "O8 | 0.94 0.77 -2.74 | 0.00 0.00 0.00 | 0.00 0.00 | -1.41 -1.41", "Hf1 | -3.24 -0.23 2.66 | 0.05 -0.08 -0.05 | 0.00 0.31 | 2.77 2.53", "Hf2 | -2.76 -2.31 0.00 | 0.01 0.00 0.05 | 0.00 0.12 | 2.78 2.72", "Hf3 | -1.00 -2.79 3.10 | -0.07 0.04 -0.04 | 0.00 0.21 | 2.77 2.64", "O9 | -2.61 1.26 4.05 | 0.02 -0.01 0.02 | 0.00 0.01 | -1.41 -1.41", "O10 | -2.15 -3.73 1.47 | 0.01 -0.08 -0.03 | 0.00 0.03 | -1.41 -1.43", "O11 | -4.92 0.89 2.37 | -0.03 -0.04 0.01 | 0.00 0.01 | -1.36 -1.36", "O12 | 0.14 -4.30 2.37 | -0.01 0.01 -0.01 | 0.00 0.00 | -1.36 -1.36", "O13 | -4.43 -1.71 3.41 | -0.07 0.03 0.06 | 0.00 0.03 | -1.36 -1.36", "Hf4 | -0.62 -4.96 0.50 | 0.01 0.00 -0.01 | 0.00 0.01 | 2.78 2.77", "O14 | -0.29 -3.48 4.98 | -0.02 0.01 -0.01 | 0.00 0.00 | -1.36 -1.36"]}, "curves_in_HSE06": {"columns": "x | Q in u½Å | the cell's energy in eV above its own minimum, of Si_Hf–Li_i(+1) | of Si_Hf–Li_i(0). Brackets mark a point that the curve leaves out, as one charge's electrons are changing their state there or before it, and a dash one that wasn't obtained.", "points": ["-1.88 | -4.66 | 2.601 | –", "-1.38 | -3.42 | 1.400 | –", "-0.91 | -2.24 | 0.600 | –", "-0.44 | -1.08 | 0.140 | (0.581)", "0.00 | 0.00 | 0.000 | (0.371)", "0.25 | 0.62 | 0.046 | (0.247)", "0.50 | 1.24 | 0.183 | 0.122", "0.75 | 1.85 | 0.412 | 0.033", "1.00 | 2.47 | 0.732 | 0.000", "1.52 | 3.77 | 1.694 | 0.163", "1.99 | 4.93 | 2.893 | 0.615", "2.48 | 6.12 | 4.454 | 1.408", "2.98 | 7.37 | 6.416 | 2.606"]}, "host_crystal": {"primitive_cell_Å": ["5.1136 0.0000 -0.0068", "0.0000 5.1816 0.0000", "-0.8647 0.0000 5.2237"], "supercell_matrix": [[-1, 2, -1], [1, 2, 1], [2, -1, -1]], "nearest_image_Å": 12.4, "means_over_directions_in_r²SCAN": {"optical_permittivity": 4.55, "static_permittivity": 17.6, "mean_longitudinal_optical_phonon_meV": 83}, "masses_of_one_band_and_valley_in_HSE06": {"electron": {"density_of_states": 1.6, "harmonic_mean": 1.3}, "hole": {"density_of_states": 3.1, "harmonic_mean": 2.7}}}, "notes_on_the_results": {"notes_with_values_in_HSE06_unless_they_name_another_method": ["This Si_Hf–Li_i(0) lies 0.50 eV above the lowest that was found at that charge, and so is metastable. The level between the two charges' lowest states is at 4.72 eV from the valence band's edge.", "Si_Hf–Li_i(0) is never the lowest charge (a negative U), by at least 0.15 eV: +1 and -1 are equal at 4.57 eV from the valence band's edge."]}, "run_times": ["HSE06 relaxation and search for lower electronic states in our DFT code, 4 runs (145 atoms): 30 to 40 s each on one H100.", "HSE06 in our DFT code: both charges' relaxations, the points of both curves, and the searches for lower electronic states (145 atoms): 203 s on one H100.", "HSE06 relaxation of the perfect supercell, and band edges in the primitive cell, in our DFT code (144 atoms): 19 s on one H200.", "HSE06 electron–phonon couplings with the band edges in our DFT code (145 atoms): 118 s on one H100.", "DD-r²SCAN in our DFT code: both charges' relaxations, the points of both curves, and the searches for lower electronic states (145 atoms): 276 s on one H100.", "DD-r²SCAN relaxation of the perfect supercell, and band edges in the primitive cell, in our DFT code (144 atoms): 17 s on one H200.", "HISS in our DFT code: both charges' relaxations, the points of both curves, and the searches for lower electronic states (145 atoms): 275 s on one H100.", "HISS relaxation of the perfect supercell, and band edges in the primitive cell, in our DFT code (144 atoms): 49 s on one H200.", "r²SCAN in our DFT code: both charges' relaxations, the points of both curves, and the searches for lower electronic states (145 atoms): 1,368 s on 32 vCPUs (AMD EPYC 9755).", "r²SCAN relaxation of the perfect supercell, and band edges in the primitive cell, in our DFT code (144 atoms): 20 s on 32 vCPUs (AMD EPYC)."]}